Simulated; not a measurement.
{"formula": "Pb4TiO6", "space_group": "Cc", "property": "Seebeck coefficient against doping and temperature", "of": {"carriers": "holes"}, "method": {"name": "Boltzmann equation at a constant relaxation time, on r²SCAN's bands with spin–orbit coupling", "program": "The DFT code and BoltzTraP2 26.3.1", "known_error": "In our only tests with gaps over 1 eV in r²SCAN, on three oxides and TiCoSb, whose gaps reach 2.2 eV, it fell short of all 14 measured coefficients, typically by a third. Our checks add no k-points between the lines that a note describes, so a value can occasionally be off by several times what they show, above all where many bands cross near an edge, as in a supercell."}, "notes": ["Each mass is that of one parabolic band with as many holes and the same conductivity or Seebeck coefficient.", "The values without an axis are for grains of all orientations side by side. In so low a symmetry the axes are the conductivity's principal ones, which are found anew at each doping and temperature.", "While one sign of carrier conducts, the coefficient depends on how the relaxation time changes with energy, and not on its length. The second set of values has scattering in proportion to the density of states, which in doped crystals missed measurements by more, nearly always falling short, and sometimes had the wrong sign.", "The highest power factor is sought among the dopings of 10¹⁷ to 10²¹ per cm³ that give the coefficient the carriers' own sign, and leave the Fermi level within 0.5 eV of the gap.", "Doping only moves the Fermi level in the static crystal's bands, which is crude at 10²¹ per cm³. Phonon drag and polarons are left out, and whether the crystal can be so doped or so heated isn't calculated.", "The remaining notes are on the crystal's structure and ground state.", "The gap in r²SCAN is typically 20 to 30% too narrow, by our tests.", "With spin–orbit coupling a gap in r²SCAN is usually too narrow, so it needn't be nearer the real one than the gap without."], "structure": {"cell": {"a": 10.352, "b": 6.682, "c": 12.624, "beta": 106.59}, "sites": [["Pb", "4a", 0, 0.1479, 0], ["Pb", "4a", 0.0874, 0.3213, 0.3083], ["Pb", "4a", 0.2332, 0.2401, 0.6434], ["Pb", "4a", 0.3548, 0.1633, 0.9696], ["Ti", "4a", 0.3621, 0.2651, 0.2277], ["O", "4a", 0.0042, 0.3694, 0.8143], ["O", "4a", 0.073, 0.2791, 0.4838], ["O", "4a", 0.2187, 0.1066, 0.1679], ["O", "4a", 0.3084, 0.4192, 0.329], ["O", "4a", 0.3952, 0.4001, 0.1093], ["O", "4a", 0.3936, 0.1208, 0.5697]], "relaxed_in": "r²SCAN", "starting_structure": "a calculated one from the Alexandria database"}, "values": {"net_doping_per_cm3": [1e+18, 1e+19, 1e+20, 1e+21], "seebeck_coefficient_microvolt_per_K": {"300 K": [678, 480, 284, 99], "600 K": [736, 538, 340, 141], "900 K": [766, 568, 370, 170]}, "seebeck_coefficient_with_scattering_by_density_of_states_microvolt_per_K": {"300 K": [611, 414, 227, 89], "600 K": [711, 513, 317, 132], "900 K": [749, 550, 352, 156]}, "seebeck_coefficient_by_axis_microvolt_per_K": {"best conducting": {"300 K": [688, 490, 294, 103], "600 K": [740, 541, 343, 141], "900 K": [766, 568, 369, 168]}, "second": {"300 K": [666, 468, 273, 91], "600 K": [726, 527, 329, 130], "900 K": [754, 556, 357, 157]}, "third": {"300 K": [654, 456, 262, 94], "600 K": [739, 540, 343, 157], "900 K": [786, 588, 390, 198]}}, "conductivity_over_relaxation_time_1e18_per_ohm_m_s": {"300 K": [0.011, 0.11, 1.0, 9.0], "600 K": [0.0083, 0.083, 0.82, 7.2], "900 K": [0.0067, 0.067, 0.66, 5.9]}, "conductivity_over_relaxation_time_by_axis_1e18_per_ohm_m_s": {"best conducting": {"300 K": [0.019, 0.19, 1.9, 18], "600 K": [0.016, 0.16, 1.6, 14], "900 K": [0.013, 0.13, 1.3, 12]}, "second": {"300 K": [0.0078, 0.078, 0.76, 6.0], "600 K": [0.0056, 0.056, 0.55, 4.6], "900 K": [0.0043, 0.043, 0.42, 3.6]}, "third": {"300 K": [0.0048, 0.048, 0.46, 3.3], "600 K": [0.0034, 0.034, 0.33, 2.9], "900 K": [0.0029, 0.029, 0.29, 2.7]}}, "fermi_level_below_the_valence_band_top_eV": {"300 K": [-0.14, -0.08, -0.01, 0.07], "600 K": [-0.33, -0.21, -0.09, 0.05], "900 K": [-0.55, -0.37, -0.19, 0.01]}, "conductivity_mass_in_electron_masses": {"300 K": [2.6, 2.7, 2.7, 3.1], "600 K": [3.4, 3.4, 3.4, 3.9], "900 K": [4.2, 4.2, 4.2, 4.7]}, "seebeck_mass_in_electron_masses": {"300 K": [4.2, 4.2, 4.2, 3.6], "600 K": [3.3, 3.3, 3.2, 2.8], "900 K": [2.8, 2.8, 2.7, 2.5]}, "highest_power_factor_over_relaxation_time_1e10_W_per_m_K2_s": {"300 K": 12, "600 K": 16, "900 K": 18}, "doping_at_that_power_factor_per_cm3": {"300 K": 4e+20, "600 K": 6e+20, "900 K": 8e+20}, "seebeck_coefficient_at_that_power_factor_microvolt_per_K": {"300 K": 170, "600 K": 187, "900 K": 190}, "gap_of_these_bands_eV": 2.52}, "ground_state": {"method": "r²SCAN", "program": "dft", "energy_above_hull_meV_per_atom": 101, "magnetic_order": "none"}, "notes_on_the_results": {"notes": ["The bands have a gap of 2.52 eV, against a gap of 2.78 eV without spin–orbit coupling.", "The sums count the calculated bands' states within 1.2 eV of the band edges, with BoltzTraP2's limit on the Fermi function's argument (fd._FD_XMAX) set to 60. For the second set, our script finds the mean squared velocity at each energy in bins of 0.005 meV, on up to eight randomly shifted k-meshes.", "BoltzTraP2 interpolated the bands from 1,838 k-points that symmetry leaves distinct, and misses further points near the edges by about 1 meV. The crystal's lattice planes lie up to 12.1 Å apart, so each k-point near a band edge was put on a line of 16 across the zone, at right angles to those planes. As a check, the sums were repeated with lines of half as many, and with a Fourier series that is smoother from one line to the next, each time with other random shifts. That changes the given tables of Seebeck coefficients and conductivities by 1% or less, with a coefficient's size taken as at least 86 μV/K and at most 500."]}, "run_times": {"this_property": ["r²SCAN+SOC single point with band energies, 3 runs (22 atoms, 24 k-points): from 43 s (bands at 24 k-points) to 2.4 min (bands at 157 k-points) on 16 vCPUs (AMD EPYC), summing to 3.9 min.", "r²SCAN+SOC single point with band energies, 9 runs (22 atoms, 24 k-points): from 4.6 min to 16 min (both of those: bands at 185 k-points) on 16 vCPUs (Intel Xeon), summing to 89 min.", "BoltzTraP2, band interpolation and Boltzmann transport, 3 runs (22 atoms, 26 bands): from 32 s to 55 s (both of those: 1,838 irreducible k-points) on 4 vCPUs (AMD EPYC), summing to 2.1 min.", "Together these used 25 vCPU-hours."]}}